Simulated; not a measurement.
{"formula": "RbZnCl3", "space_group": "Cmc2_1", "property": "band gap", "method": {"name": "HSE06, without phonons or spin–orbit coupling, but for the values that name the coupling", "program": "dft"}, "structure": {"cell": {"a": 7.265, "b": 12.691, "c": 5.942}, "sites": [["Rb", "4a", 0, 0.1362, 0], ["Zn", "4a", 0, 0.4282, 0.1207], ["Cl", "4a", 0, 0.3992, 0.5062], ["Cl", "8b", 0.2327, 0.1384, 0.5065]], "relaxed_in": "r²SCAN+rVV10", "starting_structure": "a calculated one from the Alexandria database"}, "values": {"band_gap_eV": 5.85, "gap_type": "direct", "valence_top_at": "Γ", "conduction_bottom_at": "Γ", "least_direct_gap_eV": 5.85, "band_gap_with_spin_orbit_eV": 5.84}, "ground_state": {"method": "r²SCAN+rVV10", "program": "dft", "energy_above_hull_meV_per_atom": 5, "band_gap_eV": 4.98, "magnetic_order": "none"}, "notes_on_the_results": {"notes": ["The gap with spin–orbit coupling is HSE06's, less the 0.01 eV that the coupling takes from the gap in r²SCAN on this structure.", "The remaining notes are on the crystal's structure and ground state.", "The crystal's relaxation began in space group P1 with 10 atoms in the primitive cell, and ended within 0.03 Å of the higher symmetry of space group Cmc2_1."], "on_the_method": {"known_error": "In our tests on ten ionic halides to which it gave 4 to 6 eV, HSE06 was 1.1 to 2.6 eV narrower than the measured band gap."}}, "run_times": {"this_property": ["HSE06 single point with band energies (10 atoms, 24 k-points, bands at 4 k-points): 19 s on 16 vCPUs (Intel Xeon).", "r²SCAN single point (10 atoms, 36 k-points): 13 s on 4 vCPUs (Intel Xeon).", "r²SCAN single point (10 atoms, 150 k-points): 15 s on 16 vCPUs (Intel Xeon).", "r²SCAN single point with band energies (10 atoms, 36 k-points, bands at 146 k-points): 12 s on 16 vCPUs (Intel Xeon).", "r²SCAN single point with band energies (10 atoms, 36 k-points, bands at 8 k-points): 16 s on 4 vCPUs (Intel Xeon).", "r²SCAN+SOC single point with band energies (10 atoms, 36 k-points, with a search for the band edges over many further k-points): 68 s on 16 vCPUs (Intel Xeon).", "Together these used 32 vCPU-minutes.", "Of these, the runs added for a study of the band edges with spin–orbit coupling (methods run: r²SCAN, r²SCAN+SOC) used 27 vCPU-minutes.", "A calculation may also rest on runs that weren't added for it."]}}